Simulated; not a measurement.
{"material": "amorphous Hf₈₄Sr₁₆ oxide", "family": "amorphous high-κ oxides", "design": {"base": "Hf", "second": "Sr", "second_percent": 16, "third": null, "third_percent": 0, "fourth": null, "fourth_percent": 0, "nitrogen": 0}, "nominal_atomic_percent": {"Hf": 29.58, "O": 64.79, "Sr": 5.63}, "method": "One cell of this glass, which learned potentials quenched from the melt and DFT then relaxed. One cell's values scatter about the glass's. Springs kept the hot anions from pairing. So fast a quench leaves more disorder than a real glass has, and the composition may really crystallise or unmix. VASP then calculated the cells in r²SCAN+rVV10 at one k-point, without spin. A cell counts as relaxed if no force is over 0.15 eV/Å. A learned potential proposes how the ions follow a strain or a field, and directions in which it slides are pinned. That can leave one cell's modulus a fifth too high. The moduli are Voigt's averages, an upper bound. Neighbours are counted within 1.32 times the cation's usual distance to its three nearest anions, and their means are over the cations. The mean bond length averages each kind of bond's median. The formation energy is from the elements' crystals and molecules, whose runs had their own cutoff and k-meshes, with no correction. The electrons' responses are plain r²SCAN's. The spectrum is of independent electrons on a finer mesh, with the empty bands raised by HSE06's shift. Tauc's line is fitted where α is 30,000 to 200,000 per cm, and no gap is given where it ends well below the cells' lowest transitions. The index is at 633 nm, from ε∞ in a finite field, with that spectrum's dispersion.", "check_against_measurements": {"summary": "Against measurements on dense films and bulk glasses of oxides and oxynitrides, this method's mean error, and its root-mean-square error in a change, were: density 1% low and 5% (45 cases); Young's modulus 18% low and 21% (29 cases); index 1% high and 3% (34 cases); dielectric constant κ 3% low and 37% (76 cases); Tauc gap 13% low and 23% (31 cases, and 1 with no value). Over amorphous materials of all sorts, they were 1% high and 2% for 50 bond lengths, and 1% high and 13% for 53 coordination numbers. No formation energy or thermal conductivity was compared.", "properties": {"density": {"bar": "met", "least_change_taken_as_resolved": "12%"}, "Young's modulus": {"bar": "missed, with an error in a change of 21% (23% among films), against a bar of 11% and 64% for predicting no change", "least_change_taken_as_resolved": "26%"}, "refractive index": {"bar": "missed, with an error in a change of 4.1% among films, against a bar of 3.5% and 19% for predicting no change", "least_change_taken_as_resolved": "7%"}, "dielectric constant κ": {"bar": "missed, with an error in a change of 37% (45% among films), against a bar of 15% and 90% for predicting no change", "least_change_taken_as_resolved": "57%"}, "Tauc gap": {"bar": "missed, with an error in a change of 23%, against a bar of 9% and 39% for predicting no change", "least_change_taken_as_resolved": "26%"}, "mean bond length": {"bar": "missed, with an error in a change of 2.7% among films, against a bar of 2% and 22% for predicting no change", "least_change_taken_as_resolved": "4%"}, "mean coordination number": {"bar": "missed, with an error in a change of 13% (15% among films), against a bar of 10% and 69% for predicting no change", "least_change_taken_as_resolved": "17%"}}}, "atoms_in_the_cell": {"Hf": 29, "O": 64, "Sr": 6}, "density_g_per_cm3": 8.263, "youngs_modulus_gpa": 105.713, "mean_coordination": 6.2, "mean_bond_length_angstrom": 2.19, "formation_energy_ev_per_atom": -3.697, "bulk_modulus_gpa": 115.494, "shear_modulus_gpa": 39.227, "failures": [], "structure_from_the_learned_potential": {"cubic_cell_side_angstrom": 11.084, "positions_angstrom": {"Hf": [[10.398, 0.8, 7.359], [1.16, 1.4, 4.474], [3.877, 0.488, 1.701], [10.089, 4.414, 3.703], [6.369, 0.28, 6.687], [0.495, 9.772, 2.206], [2.82, 4.577, 6.598], [1.434, 0.09, 10.347], [2.763, 1.462, 7.623], [11.045, 6.536, 6.655], [9.001, 1.052, 1.71], [7.091, 6.578, 3.035], [10.689, 2.89, 9.67], [10.571, 9.096, 9.134], [7.5, 5.661, 6.038], [8.893, 4.442, 0.794], [4.553, 2.186, 4.747], [8.853, 8.641, 0.791], [4.502, 5.301, 3.897], [1.391, 3.073, 1.61], [5.098, 3.806, 1.029], [8.467, 1.948, 4.834], [5.569, 6.138, 8.752], [2.853, 7.912, 8.745], [4.673, 8.176, 5.697], [1.585, 9.39, 6.014], [8.739, 6.376, 9.227], [1.75, 7.004, 3.953], [2.828, 4.688, 9.83]], "O": [[10.838, 9.149, 0.228], [4.938, 4.676, 10.136], [10.819, 0.609, 2.045], [6.513, 1.97, 5.398], [8.42, 0.409, 6.348], [8.843, 4.083, 5.304], [6.064, 9.635, 5.686], [2.658, 6.646, 10.425], [5.47, 5.638, 1.978], [2.347, 1.63, 2.716], [10.709, 7.063, 8.921], [8.701, 8.722, 9.724], [3.458, 9.123, 7.077], [4.427, 0.993, 6.511], [1.466, 7.692, 7.254], [9.062, 6.556, 7.09], [4.757, 8.015, 9.262], [10.682, 0.084, 9.411], [2.528, 2.52, 5.553], [7.055, 3.736, 0.614], [9.335, 2.205, 8.291], [0.242, 8.076, 5.167], [1.498, 7.998, 2.234], [10.564, 9.764, 7.171], [2.113, 10.589, 1.044], [8.057, 10.569, 0.82], [9.759, 8.967, 2.586], [5.782, 6.792, 6.718], [10.886, 4.426, 1.551], [9.361, 2.415, 0.179], [0.897, 4.86, 6.945], [0.874, 4.435, 9.936], [1.47, 0.314, 6.454], [0.925, 10.457, 4.131], [3.033, 0.54, 9.335], [7.935, 7.241, 4.742], [0.824, 2.01, 8.227], [4.698, 0.558, 3.522], [4.851, 1.827, 0.667], [4.528, 4.06, 5.594], [9.233, 4.494, 9.823], [8.908, 2.781, 2.927], [8.238, 0.399, 3.559], [3.204, 3.352, 8.218], [0.558, 3.119, 3.555], [3.187, 6.208, 5.353], [9.188, 6.547, 0.245], [6.469, 0.459, 8.58], [0.98, 1.982, 11.073], [10.447, 1.629, 5.415], [4.839, 9.926, 1.201], [7.136, 8.066, 1.694], [2.805, 5.75, 2.817], [8.717, 5.472, 2.592], [0.203, 5.755, 4.552], [6.508, 5.11, 4.374], [3.457, 5.883, 8.112], [4.606, 3.391, 3.055], [2.87, 8.642, 4.632], [2.953, 3.971, 0.695], [6.945, 6.865, 9.901], [7.14, 4.992, 8.005], [5.201, 7.452, 3.824], [1.586, 9.28, 9.474]], "Sr": [[7.216, 2.757, 9.331], [6.391, 9.954, 3.067], [0.528, 6.559, 0.38], [4.023, 7.584, 1.279], [6.239, 9.764, 10.167], [9.202, 9.332, 5.009]]}}, "structure_relaxed_by_dft": {"cubic_cell_side_angstrom": 11.057, "positions_angstrom": {"Hf": [[10.373, 0.802, 7.335], [1.15, 1.399, 4.457], [3.872, 0.488, 1.707], [10.06, 4.408, 3.695], [6.349, 0.278, 6.658], [0.487, 9.743, 2.197], [2.805, 4.556, 6.58], [1.427, 0.095, 10.327], [2.762, 1.449, 7.617], [11.011, 6.522, 6.648], [8.976, 1.058, 1.714], [7.064, 6.551, 3.007], [10.667, 2.884, 9.65], [10.552, 9.078, 9.102], [7.472, 5.658, 6.015], [8.882, 4.44, 0.786], [4.531, 2.177, 4.742], [8.825, 8.62, 0.777], [4.48, 5.273, 3.886], [1.394, 3.084, 1.62], [5.094, 3.789, 1.024], [8.44, 1.956, 4.828], [5.554, 6.131, 8.728], [2.846, 7.888, 8.717], [4.653, 8.155, 5.668], [1.578, 9.374, 5.987], [8.713, 6.373, 9.194], [1.735, 6.973, 3.949], [2.839, 4.673, 9.806]], "O": [[10.813, 9.148, 0.223], [4.941, 4.655, 10.102], [10.8, 0.618, 2.068], [6.488, 1.975, 5.394], [8.402, 0.418, 6.34], [8.81, 4.073, 5.295], [6.058, 9.602, 5.66], [2.659, 6.633, 10.399], [5.441, 5.619, 1.963], [2.356, 1.635, 2.718], [10.695, 7.04, 8.891], [8.678, 8.685, 9.684], [3.45, 9.104, 7.048], [4.406, 0.978, 6.49], [1.47, 7.671, 7.221], [9.026, 6.57, 7.064], [4.749, 8.01, 9.236], [10.645, 0.085, 9.384], [2.514, 2.53, 5.547], [7.049, 3.722, 0.614], [9.313, 2.213, 8.266], [0.237, 8.046, 5.149], [1.487, 7.968, 2.228], [10.547, 9.742, 7.141], [2.108, 10.562, 1.05], [8.044, 10.553, 0.805], [9.728, 8.93, 2.58], [5.757, 6.777, 6.695], [10.861, 4.425, 1.562], [9.353, 2.416, 0.187], [0.887, 4.838, 6.946], [0.888, 4.422, 9.942], [1.467, 0.321, 6.434], [0.934, 10.422, 4.119], [3.045, 0.534, 9.331], [7.895, 7.233, 4.713], [0.834, 1.991, 8.223], [4.693, 0.541, 3.526], [4.882, 1.799, 0.667], [4.525, 4.049, 5.588], [9.225, 4.49, 9.788], [8.887, 2.779, 2.925], [8.21, 0.399, 3.55], [3.2, 3.34, 8.202], [0.557, 3.116, 3.548], [3.172, 6.193, 5.338], [9.17, 6.538, 0.246], [6.451, 0.477, 8.551], [0.977, 1.974, 0.007], [10.419, 1.634, 5.398], [4.822, 9.893, 1.212], [7.105, 8.049, 1.673], [2.755, 5.671, 2.816], [8.695, 5.461, 2.582], [0.196, 5.732, 4.566], [6.488, 5.094, 4.352], [3.451, 5.871, 8.089], [4.609, 3.369, 3.044], [2.864, 8.613, 4.602], [2.973, 3.933, 0.679], [6.924, 6.841, 9.898], [7.13, 4.994, 7.985], [5.167, 7.416, 3.8], [1.579, 9.259, 9.443]], "Sr": [[7.185, 2.761, 9.302], [6.383, 9.917, 3.071], [0.537, 6.546, 0.375], [4.018, 7.571, 1.267], [6.2, 9.781, 10.16], [9.168, 9.299, 5.005]]}}, "run_times": ["melt and quench on the learned potential PET-MAD-S 1.6 (with VASP's single points, to correct its pressure), 6 runs (99 to 102 atoms): 3,892 to 6,742 s each on 4 vCPUs (AMD EPYC, Intel Xeon).", "r²SCAN+rVV10 relaxation in VASP, 6 runs (99 to 102 atoms): 213 to 1,034 s each on 16 vCPUs (AMD EPYC, Intel Xeon).", "r²SCAN response to a field in VASP, 4 runs (99 to 102 atoms): 940 to 4,740 s each on 16 vCPUs (AMD EPYC, Intel Xeon).", "r²SCAN+rVV10 force constants in VASP, 4 runs (99 to 102 atoms): 525 to 1,804 s each on 16 vCPUs (AMD EPYC, Intel Xeon).", "r²SCAN+rVV10 elastic constants in VASP, 6 runs (99 to 102 atoms): 926 to 1,604 s each on 16 vCPUs (AMD EPYC, Intel Xeon).", "HSE06 levels in VASP, 4 runs (99 to 102 atoms): 108 to 294 s each on 16 vCPUs (AMD EPYC, Intel Xeon).", "r²SCAN optical spectrum in VASP, 4 runs (99 to 102 atoms): 468 to 773 s each on 16 vCPUs (AMD EPYC, Intel Xeon)."]}